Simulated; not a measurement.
{"formula": "LaCo5", "space_group": "Imma", "property": "magnetocrystalline anisotropy and orbital moments", "method": {"name": "r²SCAN with spin–orbit coupling, in the projected form, by second variation, summed by tetrahedra, without the spins' canting", "program": "dft", "known_error": "On 20 ferromagnetic metals in our tests, given their measured structures and orders, it had the measured easy direction for 16 and the anisotropy constant within a factor of two for 10, but another order can reverse its sign. r²SCAN has no unique form for spins that can tilt. On 60 random magnets with small cells, in the DFT code but with smearing, older PAW data and coarser k-meshes, the spin–orbit part in its multicollinear form, which we trust less, differed from the projected form's by a median of 21%, and had the other sign for 6."}, "notes": ["The anisotropy field is 2K/M, the magnetic hardness is √(K/μ₀M²), and the bound on the energy product is for a coercivity as large as that field.", "The anisotropy is for 0 K, and includes the dipolar energy. We haven't tested the orbital moments against measurements.", "An element's sites are numbered as they come in the structure.", "The remaining notes are on the crystal's structure and ground state.", "r²SCAN puts the magnetic metals Cr, Fe and Co too low in energy beside many of their compounds, so one that has been made can seem unstable, most of all where that element is among its competing phases.", "r²SCAN can give a metal moments that are too large, or that the real one lacks, and can choose the wrong order."], "values": {"anisotropy_constant_MJ_per_m3": 1.18, "anisotropy_energy_meV_per_magnetic_atom": 0.13, "easy_axis": "a", "hard_axis": "c", "direction_is_clear_of_the_k_point_error": true, "anisotropy_field_T": 2.9, "magnetic_hardness_parameter": 1.19, "bound_on_the_energy_product_kJ_per_m3": 209, "spin_magnetisation_T": 1.02, "orbital_moments_μB": {"spins along a": {"La": -0.028, "Co1": 0.103, "Co3": 0.098, "Co2": 0.109}, "spins along b": {"La": -0.022, "Co1": 0.1, "Co3": 0.081, "Co2": 0.094}}}, "measured": ["Measured on LaCo5 (CaCu5 type, P6/mmm): magnetic anisotropy constant 6.3 MJ/m³.", "Measured on LaCo5 (CaCu5 type, P6/mmm): magnetic anisotropy constant 6.5 MJ/m³.", "Measured on LaCo5 (P6/mmm): saturation magnetisation 0.911 T.", "Measured on LaCo5 (CaCu5 type, P6/mmm): saturation magnetisation 0.91 T (298 K)."], "structure": {"cell": {"a": 7.782, "b": 8.913, "c": 5.07}, "sites": [["La", "4e", 0, 0.25, 0.7221], ["Co", "4c", 0.25, 0.25, 0.25], ["Co", "8f", 0.2561, 0, 0], ["Co", "8h", 0, 0.0885, 0.2051]], "relaxed_in": "r²SCAN", "starting_structure": "a calculated one from the Materials Project"}, "ground_state": {"method": "r²SCAN", "program": "dft", "energy_above_hull_meV_per_atom": 65, "magnetic_order": "ferromagnetic"}, "notes_on_the_results": {"notes": ["Spin–orbit coupling is added to the collinear state by second variation. In r²SCAN the spin moments within atomic spheres are La −0.25, Co1 1.83, Co3 1.79, Co2 1.84 μB.", "The easiest direction is a. Spins along b cost 0.130 meV per magnetic atom more, and along c, the hardest, 0.252. The barrier between the first two is K = 1.18 MJ/m³, to within about 0.07 from the k-points and how they are summed.", "In meV per magnetic atom, the energy along b less that along a is made of +0.129 from spin–orbit coupling in second variation with smearing, −0.015 from removing the smearing and +0.016 from the dipolar fields between the atoms (without a sample's shape). Half the change in each element's spin–orbit energy is La −0.027, Co +0.150. That splits what two elements cause together equally between them, and would add up to the first part if second order were exact.", "Orbital moments are means over a site's atoms, projected on orthogonalised (Löwdin) atomic orbitals, in second variation, and positive where parallel to the atom's spin.", "The dipolar part is summed over the spin density of the run without spin–orbit coupling. It leaves out each atom's field on itself, taking an atom to be all the points that lie nearest to it. With touching spheres as the atoms, it would be +0.017 meV per magnetic atom, in place of +0.016.", "In its projected form, r²SCAN sees the spin density only along the direction that is being tested, so a tilt of the spins away from that direction has no exchange field. Symmetry lets the spins cant when they lie along some of these directions. The projected form leaves out the energy of that canting, which can exceed the whole anisotropy, and reverse its sign.", "The finest k-mesh has 2,400 points. The directions' energies are summed on it by tetrahedra, which have no smearing but converge more slowly with the k-mesh. The density, the spin and orbital moments and the elements' shares have a Gaussian smearing of 0.1 eV. The PAW data and the cutoff, of 561 eV, are the defaults of the DFT code.", "The remaining notes are on the crystal's structure and ground state.", "The crystal's relaxation began in space group Imm2 with 12 atoms in the primitive cell, and ended within 0.03 Å of the higher symmetry of space group Imma."]}, "run_times": {"this_property": ["r²SCAN single point (12 atoms, 300 k-points, spin-polarised): 42 s on 8 vCPUs (Intel Xeon).", "NumPy and SciPy, dipolar sum over the spin density: 4 s on 8 vCPUs (Intel Xeon).", "r²SCAN single point with force-theorem magnetic anisotropy, continued from the converged state (12 atoms, 300 k-points, 2,400-point k-mesh for the non-self-consistent bands, spin-polarised): 6.7 min on 8 vCPUs (Intel Xeon).", "Together these used 60 vCPU-minutes."]}}